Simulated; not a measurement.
{"formula": "Mn3O4", "space_group": "I4_1/amd", "property": "the elastic constants, and the bulk, shear and Young's moduli", "method": {"name": "small strains, starting from the crystal as relaxed in r²SCAN+rVV10", "program": "our DFT code", "run_in": "r²SCAN+rVV10", "as_run": ["Our DFT code strained the relaxed crystal, in r²SCAN+rVV10."], "in_general": "The cell is strained slightly along each independent direction, its atoms are relaxed, and the elastic constants are read from the stresses, in the ground state's own method and magnetic order. The moduli are Hill's means for a dense polycrystal at 0 K. They say how a perfect crystal gives at first, and nothing of when it yields or breaks. Our DFT code, VASP or ABINIT gives the forces and stresses, and our own scripts fit the constants to them. Outside our DFT code they also relax the atoms, and they correct VASP's stress for its cutoff."}, "notes": ["Our DFT code strained the relaxed crystal, in r²SCAN+rVV10."], "values": {"bulk_modulus_in_GPa": 149, "shear_modulus_in_GPa": 47, "Young's_modulus_in_GPa": 128}, "structure": {"origin_choice": 2, "cell": {"a": 5.732, "c": 9.371}, "sites": [["Mn", "4a", 0, 0.75, 0.125], ["Mn", "8d", 0, 0, 0.5], ["O", "16h", 0, 0.0262, 0.2574]], "relaxed_in": "r²SCAN+rVV10", "starting_structure": "a measured one from the Crystallography Open Database"}, "notes_on_the_results": {"notes": ["Elastic constants in GPa (atoms relaxed under strains of about 1%, x along a and y in the plane of a and b, averaged over magnetic domains): C₁₁ = 272, C₁₂ = 94.8, C₁₃ = 114, C₃₃ = 177, C₄₄ = 49.5, C₆₆ = 24.0.", "A polycrystal, by Hill's mean: bulk modulus 149 GPa, shear modulus 47.0 GPa, Young's modulus 128 GPa, Poisson's ratio 0.36."]}, "run_times": {"this_calculation": ["Our DFT code, r²SCAN+rVV10 relaxation in a fixed cell for the elastic constants, 7 runs (14 atoms, 5×5×5 k-mesh, spin-polarised): from 67 s (4 steps) to 2.2 min (5 steps) on 16 vCPUs (AMD EPYC), summing to 11 min."]}}